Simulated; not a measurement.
{"formula": "ZrAu", "space_group": "P4/mmm", "property": "optical response and colour of a metal", "method": {"name": "r²SCAN", "program": "dft", "known_error": "In our tests on 21 metals, its reflectance near 633 nm missed the measured one by 4 percentage points in the median, but by 19 to 28 in copper, TiN and AuAl₂, and in an earlier test by 38 in VN."}, "notes": ["The spectrum is that of independent particles, without local fields or spin–orbit coupling. The free electrons' damping isn't calculated, but taken as 0.1 eV. The transitions between bands are smeared by 0.1 eV, and their lifetimes, which would smooth peaks and dips, are left out.", "A reflectance is a flat surface's at normal incidence, and the colour is that of its mirror reflection in daylight. They and ε are means over polarisations. The film is free-standing and has that mean ε, and the sunlight is AM1.5G. The sphere is far smaller than the wavelength, and a value for a range is a mean over photon energy.", "r²SCAN puts the filled d bands of Au too high, so any transitions from them begin too low, in a true metal by some tenths of an eV. These are the figures of the magnetic order that is given, and can change much with that order. The plasma energy and colour can be far off if the moments are false.", "The lowest plasmon is taken as the first energy at which ε₁ rises through zero with an ε₂ under 2, or under 5 if that zero is sharp. The strongest peak of energy loss can lie far higher. Over 8 eV ε₁ often grazes zero, so the plasmon can be many eV wide, and another zero could have counted. Its energy hasn't been tested against measurement."], "caution": "The crystal's structure or ground state is in some doubt; see the notes after the results.", "values": {"unscreened_plasma_energy_of_free_electrons_eV": 6.38, "least_unscreened_plasma_energy_over_polarisations_eV": 5.96, "polarisation_of_plasmon_and_onset": "none, as they are those of the mean ε", "lowest_plasmon_eV": 12.83, "interband_onset_eV": null, "reflectance_percent": {"450 nm": 44, "550 nm": 48, "633 nm": 57, "650 nm": 60}, "permittivity_at_633_nm": {"ε1": -6.1, "ε2": 9.5}, "interband_ε2": {"0.5 eV": 45, "0.75 eV": 39, "1 eV": 28, "1.25 eV": 22, "1.5 eV": 13, "2 eV": 9.0, "3 eV": 7.2, "5 eV": 8.3}, "plasmonic_quality_−ε1/ε2_at_633_nm": 0.64, "colour_CIELAB": {"L*": 76, "a*": 5, "b*": 7, "C*": 8}, "sunlight_absorbed_by_an_opaque_piece_percent": 35, "daylight_through_a_10_nm_film_percent": 41, "width_of_hyperbolic_range_eV": 0.0, "absorption_of_a_small_sphere_in_water_um2_per_um3": {"400 to 700 nm": 26, "700 to 1350 nm": 5.0}, "mean_interband_ε2_from_800_to_2500_nm": 29}, "structure": {"cell": {"a": 3.117, "c": 4.046}, "sites": [["Zr", "1a", 0, 0, 0], ["Au", "1d", 0.5, 0.5, 0.5]], "relaxed_in": "r²SCAN", "starting_structure": "a calculated one from the Materials Project"}, "ground_state": {"method": "r²SCAN", "program": "dft", "energy_above_hull_meV_per_atom": 76, "magnetic_order": "antiferromagnetic"}, "notes_on_the_results": {"notes": ["The free electrons' plasma energy is 6.38 eV (6.6 across c and 6.0 along c). The mean ε₁ first rises through zero at 2.96 eV, but with an ε₂ of 7.4 that is too damped to count as a plasmon. The lowest zero that is sharp, or has little loss, is the plasmon at 12.83 eV.", "Up to 8 eV, the mean ε₂ of the transitions between bands has a local peak of 10 at 6.8 eV. It is already over 1 at 0.3 eV, the lowest energy that is looked at, so no onset is given. A clear window, in which it stays under 1 just above the plasmon, is looked for only where the plasmon lies under 5 eV.", "At 633 nm, by axis, ε is −7.7 + 11i across c and −2.8 + 7.0i along c. Depending on the polarisation, it reflects 62% across c and 47% along c, a contrast of 15 points.", "Between 0.5 and 5 eV, a small sphere of it in water absorbs with its most prominent peak at 2.88 eV, where its cross-section for each volume is 34 μm² per μm³ and ε is 0.83 + 5.1i for the polarisation that absorbs most. By 5 eV that cross-section has risen further, to 44. The sphere's plasmon needs ε₁ near −3.5 and a small ε₂.", "From 4.99 eV to 6.84 eV, ε₁ is negative for one polarisation and positive for another, and that is the widest of several such stretches. But to count as hyperbolic it has to be larger in size than ε₂ in both, and no such range is 0.05 eV wide. Within that stretch it comes nearest at 6.60 eV, where ε is −2.5 + 7.4i across c and 5.3 + 12i along c.", "The remaining notes are on the crystal's structure and ground state.", "The crystal lies 76 meV per atom above another structure of this formula, one built by analogy with a form of ZrAg, in space group P4/nmm.", "DFT often gives a metal weak moments that the real one lacks, so this one's may not be real."]}, "run_times": {"this_property": ["r²SCAN single point with independent-particle optics (4 atoms, 2,700 k-points, 1,350-point k-mesh for the optics, 67 bands, k·p interpolation between the k-points, spin-polarised): 95 s on 4 vCPUs (AMD EPYC)."]}}